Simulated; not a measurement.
{"formula": "HgCd2S3", "space_group": "Cmc2_1", "property": "point defect", "of": {"defect": "Li on Cd's site"}, "method": {"name": "HSE06 supercell at one k-point, with the atoms held where r²SCAN+rVV10 left them after a search in PBEsol, and corrected for its size", "program": "VASP 6.6.1, with our DFT code for the band gap and the permittivities, and pydefect 0.10.1 for the correction"}, "notes": ["Charges from +1 to −1 were calculated, in a supercell of 48 atoms whose images lie 9.9 Å apart. There, at one mean-value k-point, away from Γ, VASP relaxed ten defect structures with PBEsol, and then, with r²SCAN+rVV10, the best at each charge that the defect held. A relaxation stops, often at its first step in the second functional, once it is predicted to gain under 4 meV more in the first or 8 meV in the second, and that gain is counted. One that runs out of steps may have up to 50 meV left. The size correction (after Kumagai and Oba) uses a static permittivity of 11.0 to 12.2 by axis.", "This Li has no valence electron left to give once the defect's charge is −1, so at +1 the further holes are on the host's atoms. Only the nearest neighbours are listed, so longer bonds may be left out.", "The remaining notes are on the crystal's structure and ground state.", "Without spin–orbit coupling, a narrow gap in r²SCAN+rVV10 of a compound of Sb, Te, Hg or Tl can be too wide as well as too narrow."], "values": {"host_band_gap_eV": 1.61, "stable_charges": [1, -1], "transition_levels": [{"charges": "+1/-1", "above_valence_band_eV": 0.36, "below_conduction_band_eV": 1.25}]}, "structure": {"cell": {"a": 12.447, "b": 7.189, "c": 6.767}, "sites": [["Hg", "4a", 0, 0.1678, 0], ["Cd", "8b", 0.1669, 0.3331, 0.4997], ["S", "4a", 0, 0.1683, 0.6216], ["S", "8b", 0.1679, 0.3351, 0.125]], "relaxed_in": "r²SCAN+rVV10", "starting_structure": "a calculated one from the Alexandria database"}, "ground_state": {"method": "r²SCAN+rVV10", "program": "our DFT code", "energy_above_hull_meV_per_atom": 17, "magnetic_order": "none"}, "notes_on_the_results": {"notes": ["VASP then ran HSE06 on two of the defect's structures and on the perfect cell, with the atoms held. Those are the states that were stable in r²SCAN or might become so, and the hybrid hasn't tested any other charge. The valence-band top is the perfect cell's highest level, moved by r²SCAN's step from its k-point to the true top, and the gap of 1.6 eV is HSE06's by our DFT code. These values leave out spin–orbit coupling, which narrows the ground state's gap by 0.02 eV.", "As the Fermi level rises through the gap, the defect's charge goes from +1 to −1. (+1/−1) lies 0.36 eV above the valence-band top and 1.25 eV below the conduction-band bottom. It takes more than one electron at once (negative U), and there the charge 0 lies 0.29 eV higher by a hydrogen-like estimate.", "Counting from the valence-band top, the study from r²SCAN+rVV10's energies, in the same gap, has (+1/−1) at 0.20 eV.", "At a charge of −1, it has 4 S at 2.42 to 2.47 Å, where Cd had 4 S at 2.53 Å. At a charge of +1, it has 4 S at 2.31 to 2.40 Å, where Cd had 4 S at 2.53 Å, and lies 0.4 Å off the site, and 2 S atoms have moved 1.0 to 1.1 Å off their sites, and two S have formed a bond of 2.11 Å."], "on_the_method": {"known_error": "Only two deep acceptors' levels were checked, which were 0.06 and 0.13 eV deeper than measured."}}, "run_times": {"this_property": ["Our DFT code, r²SCAN single point, 2 runs (12 atoms): 9 s (36 k-points) and 24 s (128 k-points) on 4 vCPUs (AMD EPYC).", "Our DFT code, r²SCAN single point with band energies, 2 runs (12 atoms, 36 k-points): 11 s (bands at 4 k-points) and 29 s (bands at 55 k-points) on 4 vCPUs (AMD EPYC).", "Our DFT code, HSE06 single point (12 atoms, 64 k-points): 2.5 min on 16 vCPUs (Intel Xeon).", "Our DFT code, r²SCAN single point with band energies (12 atoms, 64 k-points, bands at 4 k-points): 25 s on 4 vCPUs (Intel Xeon).", "Our DFT code, r²SCAN DFPT Γ-point phonons, permittivity and Born charges with their ground state (12 atoms, 96 k-points, 336-point k-mesh for the density and further k-points of its own for the field's response): 4.8 min on 16 vCPUs (Intel Xeon).", "pydefect, finite-size charge corrections, 14 runs: 2 to 3 s each on 4 vCPUs, summing to 30 s.", "Its runs, timed or not, include those on the perfect crystal, and the semilocal search for the defect's structures."]}}